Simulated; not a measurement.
{"formula": "V2GaN", "space_group": "P6_3/mmc", "property": "electric field gradients and quadrupole couplings", "method": {"name": "r²SCAN", "program": "dft", "known_error": "In our tests on 74 crystals, none a known magnet or with a U, 83 quadrupole couplings lay typically 10% from the measured ones, but small ones can be far off, and in four salts with nearly degenerate d orbitals Fe's Mössbauer splittings were mostly 1.6 to 3 times too large."}, "notes": ["The gradients are for atoms at rest. Vzz is the tensor's principal value of largest size. A coupling is the size of eQVzz/h, for the isotope's tabulated quadrupole moment Q (Stone, IAEA, INDC(NDS)-0833, 2021).", "The gradients are those of the magnetic state, whose order, uneven filling of the orbitals or slight distortion can give a site a gradient or an asymmetry that the structure's symmetry forbids. Where it makes a site's atoms differ, the largest is given. An NQR line leaves out the hyperfine field of that order, which would split it.", "The remaining notes are on the crystal's structure and ground state.", "r²SCAN can give a metal moments that are too large, or that the real one lacks, and can choose the wrong order."], "caution": "Some of these results are doubtful; see the notes after them.", "values": {"sites": {"V": {"Vzz_1e21_V_per_m2": 0.56, "asymmetry": 0.95, "isotope": "51V", "quadrupole_coupling_size_MHz": 0.707, "highest_NQR_line_MHz": 0.137}, "Ga": {"Vzz_1e21_V_per_m2": -13.6, "asymmetry": 0.09, "Vzz_axis": "along c", "isotope": "69Ga", "quadrupole_coupling_size_MHz": 56.2, "highest_NQR_line_MHz": 28.2}, "N": {"Vzz_1e21_V_per_m2": 0.38, "asymmetry": 0.25, "isotope": "14N", "quadrupole_coupling_size_MHz": 0.189, "highest_NQR_line_MHz": 0.154}}}, "structure": {"cell": {"a": 2.876, "c": 13.023}, "sites": [["V", "4f", "1/3", "2/3", 0.587], ["Ga", "2c", "1/3", "2/3", 0.25], ["N", "2a", 0, 0, 0]], "relaxed_in": "r²SCAN", "starting_structure": "a calculated one from the Materials Project"}, "ground_state": {"method": "r²SCAN", "program": "dft", "energy_above_hull_meV_per_atom": 7, "magnetic_order": "antiferromagnetic"}, "notes_on_the_results": {"notes": ["By Löwdin's projections, Ga's p orbital along the axis of Vzz holds 1.06 electrons, and the two across it 0.67 each on average. These counts move charge from anions to cations, so they compare only between sites with like neighbours, and to about 0.03 electron. In our tests such counts followed large changes of a gradient, but not always those of about 10%.", "At V and N, a coarser mesh of k-points may change the gradient by up to a quarter, or by 0.04 × 10²¹ V/m² where it is small.", "Where the asymmetry is near 1, Vzz's sign and axis say little.", "The remaining notes are on the crystal's structure and ground state.", "In its magnetic order, a distortion strains the crystal by up to 0.3% and shifts atoms by up to 0.01 Å, which is averaged out in the structure that is given."]}, "run_times": {"this_property": ["r²SCAN single point with electric field gradients, 2 runs (16 atoms, spin-polarised): 40 s (480 k-points) and 65 s (1,008 k-points) on 16 vCPUs (AMD EPYC).", "r²SCAN single point (16 atoms, 600 k-points, spin-polarised): 58 s on 16 vCPUs (AMD EPYC).", "Together these used 43 vCPU-minutes."]}}